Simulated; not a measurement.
{"property": "energy of a planar fault", "host": "C", "host_structure": "diamond-cubic", "fault": "intrinsic stacking fault on (1 1 1)", "condition": "−2% of biaxial strain", "series": ["The intrinsic stacking fault on (1 1 1) in diamond-cubic C, by biaxial strain"], "definition": "The energy is the excess over the perfect crystal, for each unit of the fault's area. The strain lies in the fault's plane, and the crystal is free along the normal.", "method": "r²SCAN, with plane waves and PAW, in a periodic cell of 46 atoms with no vacuum, and one fault in its 47 Å. The stacking defines the structure, so none was searched for. The atoms and the cell relaxed along the normal, keeping the threefold symmetry. The plane waves faded out smoothly about a cutoff of 390 eV, with Gaussian smearing of 0.01 eV, and energies are taken to zero width. It was relaxed on 11×11×1 k-points, and its energy is on 19×19×1. The DFT code's search for lower electronic states ran on each final structure, and included magnetic ones. HSE06, PBEsol and LDA repeated it as single points on r²SCAN's structures, at 390, 390 and 390 eV. The structures were scaled by 0.998 for PBEsol and 0.992 for LDA, which brings the pure host to that functional's own volume. HSE06 took the coarser mesh, and its energies add r²SCAN's change from that to the finer one. TASK gave band edges alone. There is no spin–orbit coupling, and no vibration or temperature. Neighbours are listed out to 1.88 Å, or to 1.22 times the nearest one's distance if that is more.", "known_errors": "Against measured intrinsic, I2 and single Shockley faults in 20 semiconductors, the median error was 10% (6 mJ/m²) in r²SCAN, 11% in HSE06, 18% in PBEsol and 29% in LDA. r²SCAN missed by a factor of 1.7 to 4.6 in ZnO, where it was low, and in GaN, InN, BeO, ZnS and ZnSe, where it was high. Other stackings' energies weren't checked. Cells half as long again moved 14 faults' energies by 1.2 mJ/m² (0.5%) on average, and at most by 9 (2.5%). The effect of strain or of carriers hasn't been checked against measurements.", "fault_energy_mJ_per_m2": {"r2SCAN": 178, "HSE06": 198, "PBEsol": 134, "LDA": 150}, "agreement": "The methods agree on the sign. They span 64, or 39% of their mean size.", "band_edges": {"about": "These are one-electron levels of the repeated cell, with no exciton. Each shift is from the perfect crystal's edge, aligned by the atoms' potentials midway between faults, and a narrowing over the gap means that the bands overlap. r²SCAN looked for the edges at the crystal's valleys and along lines of the plane's zone, and the other functionals took its best k-points, which are in the cell's first two reciprocal vectors. A share is a level's within 4 Å of a fault's middle, where 17% of the atoms lie. A level that the fault binds weakly or repels depends on the faults' spacing. A shift away from the gap comes from the repetition, and a lone fault has none. Against 12 measured falls of an exciton's energy at stacking faults, HSE06's narrowing had a median error of 23% (0.03 eV). It was within 15% for six of seven faults in 4H-SiC and 78% too large for the (4,1) fault, and 31 to 52% too small in GaN, ZnO and GaAs. Other boundaries' levels weren't checked. Cells half as long again moved five narrowings by 0.02 eV (14%) on average, and more than doubled 3C-SiC's, which is polar.", "HSE06": {"perfect_gap_eV": 5.346, "narrowing_eV": 0.006, "last_filled_level": {"shift_eV": 0.046, "share_near_a_fault": 0.48, "k_in_the_plane": [0.0, 0.0]}, "first_empty_level": {"shift_eV": 0.039, "share_near_a_fault": 0.03, "k_in_the_plane": [0.365, 0.0]}}, "r2SCAN": {"perfect_gap_eV": 4.396, "narrowing_eV": 0.008, "last_filled_level": {"shift_eV": 0.046, "share_near_a_fault": 0.48, "k_in_the_plane": [0.0, 0.0]}, "first_empty_level": {"shift_eV": 0.038, "share_near_a_fault": 0.03, "k_in_the_plane": [0.365, 0.0]}}, "TASK": {"perfect_gap_eV": 4.353, "narrowing_eV": 0.008, "last_filled_level": {"shift_eV": 0.048, "share_near_a_fault": 0.46, "k_in_the_plane": [0.0, 0.0]}, "first_empty_level": {"shift_eV": 0.04, "share_near_a_fault": 0.03, "k_in_the_plane": [0.365, 0.0]}}, "agreement_on_the_narrowing": "Every method is within 0.01 of zero."}, "at_the_fault_r2SCAN": {"energy_for_each_cell_of_the_plane_meV": 58.6, "area_of_that_cell_ang2": 5.27, "on_the_coarser_mesh_mJ_per_m2": 178, "expansion_along_the_normal_ang": 0.049, "layers_by_cubic_or_hexagonal_stacking": "ccccccccccchhcccccccccc", "nearest_inequivalent_atoms": [{"element": "C", "height_ang": -4.4, "stacking": "cubic", "neighbours_ang": "3 C at 1.515, 1 C at 1.542", "bader_charge_e": 0.0}, {"element": "C", "height_ang": -3.89, "stacking": "cubic", "neighbours_ang": "3 C at 1.515, 1 C at 1.541", "bader_charge_e": 0.0}, {"element": "C", "height_ang": -2.34, "stacking": "cubic", "neighbours_ang": "3 C at 1.516, 1 C at 1.541", "bader_charge_e": 0.01}, {"element": "C", "height_ang": -1.82, "stacking": "hexagonal", "neighbours_ang": "3 C at 1.516, 1 C at 1.562", "bader_charge_e": -0.01}, {"element": "C", "height_ang": -0.26, "stacking": "hexagonal", "neighbours_ang": "3 C at 1.517, 1 C at 1.562", "bader_charge_e": 0.0}]}, "perfect_crystal_r2SCAN": {"space_group": "Fd-3m (227)", "unstrained_cell_to_which_the_indices_refer": {"a_ang": 3.56, "b_ang": 3.56, "c_ang": 3.56, "alpha": 90.0, "beta": 90.0, "gamma": 90.0}, "bulk_modulus_at_fixed_shape_and_sites_GPa": 452, "unstrained_gap_eV": 4.36, "stress_xx_yy_zz_GPa_tension_positive": [-28.3, -28.3, 0.0], "atoms": [{"element": "C", "neighbours_ang": "3 C at 1.515, 1 C at 1.542", "bader_charge_e": 0.0}]}, "structure_r2SCAN": {"space_group": "P-3m1 (164)", "cell_ang": [[2.467, 0.0, 0.0], [1.233, 2.136, 0.0], [0.0, 0.0, 47.415]], "atoms_ang": ["C 0.000 0.000 -0.024", "C 0.000 0.000 1.519", "C 2.467 1.424 2.036", "C 2.467 1.424 3.578", "C 1.233 0.712 4.095", "C 1.233 0.712 5.638", "C 0.000 0.000 6.154", "C 0.000 0.000 7.697", "C 2.467 1.424 8.214", "C 2.467 1.424 9.756", "C 1.233 0.712 10.273", "C 1.233 0.712 11.816", "C 0.000 0.000 12.333", "C 0.000 0.000 13.875", "C 2.467 1.424 14.392", "C 2.467 1.424 15.934", "C 1.233 0.712 16.451", "C 1.233 0.712 17.994", "C 0.000 0.000 18.511", "C 0.000 0.000 20.053", "C 2.467 1.424 20.570", "C 2.467 1.424 22.111", "C 1.233 0.712 22.631", "C 1.233 0.712 24.194", "C 2.467 1.424 24.717", "C 2.467 1.424 26.279", "C 1.233 0.712 26.799", "C 1.233 0.712 28.340", "C 0.000 0.000 28.857", "C 0.000 0.000 30.399", "C 2.467 1.424 30.916", "C 2.467 1.424 32.459", "C 1.233 0.712 32.976", "C 1.233 0.712 34.518", "C 0.000 0.000 35.035", "C 0.000 0.000 36.577", "C 2.467 1.424 37.094", "C 2.467 1.424 38.637", "C 1.233 0.712 39.154", "C 1.233 0.712 40.696", "C 0.000 0.000 41.213", "C 0.000 0.000 42.756", "C 2.467 1.424 43.272", "C 2.467 1.424 44.815", "C 1.233 0.712 45.332", "C 1.233 0.712 46.874"]}, "run_times": ["r²SCAN relaxation of the perfect crystal, in the DFT code (2 atoms): 6 s on 8 vCPUs (AMD EPYC).", "r²SCAN relaxation of a fault, with single points of it and of the perfect crystal, in the DFT code (46 atoms): 73 s on 16 vCPUs (AMD EPYC).", "HSE06 single points on r²SCAN's structures, in the DFT code (46 atoms): 449 s on 16 vCPUs (Intel Xeon).", "PBEsol search for the perfect crystal's volume, in the DFT code (2 atoms): 3 s on 8 vCPUs (AMD EPYC).", "PBEsol single points on r²SCAN's structures, in the DFT code (46 atoms): 36 s on 16 vCPUs (AMD EPYC).", "LDA search for the perfect crystal's volume, in the DFT code (2 atoms): 3 s on 8 vCPUs (AMD EPYC).", "LDA single points on r²SCAN's structures, in the DFT code (46 atoms): 214 s on 16 vCPUs (Intel Xeon).", "TASK single points on r²SCAN's structures, in the DFT code (46 atoms): 227 s on 16 vCPUs (Intel Xeon)."]}